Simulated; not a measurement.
{"material": "amorphous Al₅₃Ge₃₆Sr₁₁ oxide", "family": "silicate glasses and oxynitrides", "design": {"base": "Al", "second": "Sr", "second_percent": 11, "third": "Ge", "third_percent": 36, "fourth": null, "fourth_percent": 0, "nitrogen": 0}, "nominal_atomic_percent": {"Al": 20.19, "Ge": 13.71, "O": 61.9, "Sr": 4.19}, "method": "The learned potential PET-MAD-S 1.6 cooled 6 melts of about 99 atoms (starting temperature 3300 to 3700 K) at 72 to 81 K/ps, with its pressure corrected to DFT's, to 45% of their starting temperature, and then to 300 K in a few ps. r²SCAN+rVV10 then relaxed each glass's atoms and volume at 0 K. Springs kept the hot anions from pairing. So fast a quench leaves more disorder than a real glass has, and the composition may really crystallise or unmix. VASP then calculated the cells in r²SCAN+rVV10 at one k-point, without spin. A cell counts as relaxed if no force is over 0.15 eV/Å. A learned potential proposes how the ions follow a strain or a field, and directions in which it slides are pinned. That can leave one cell's modulus a fifth too high. The moduli are Voigt's averages, an upper bound. Neighbours are counted within 1.32 times the cation's usual distance to its three nearest anions, and their means are over the cations. The mean bond length averages each kind of bond's median. The formation energy is from the elements' crystals and molecules, whose runs had their own cutoff and k-meshes, with no correction. The electrons' responses are plain r²SCAN's. The spectrum is of independent electrons on a finer mesh, with the empty bands raised by HSE06's shift. Tauc's line is fitted where α is 30,000 to 200,000 per cm, and no gap is given where it ends well below the cells' lowest transitions. The index is at 633 nm, from ε∞ in a finite field, with that spectrum's dispersion.", "check_against_measurements": {"summary": "Against measurements on dense films and bulk glasses of oxides and oxynitrides, this method's mean error, and its root-mean-square error in a change, were: density 1% low and 5% (45 cases); Young's modulus 18% low and 21% (29 cases); index 1% high and 3% (34 cases); dielectric constant κ 3% low and 37% (76 cases); Tauc gap 13% low and 23% (31 cases, and 1 with no value). Over amorphous materials of all sorts, they were 1% high and 2% for 50 bond lengths, and 1% high and 13% for 53 coordination numbers. No formation energy or thermal conductivity was compared.", "properties": {"density": {"bar": "met", "least_change_taken_as_resolved": "12%"}, "Young's modulus": {"bar": "missed, with an error in a change of 21% (23% among films), against a bar of 11% and 64% for predicting no change", "least_change_taken_as_resolved": "26%"}, "refractive index": {"bar": "missed, with an error in a change of 4.1% among films, against a bar of 3.5% and 19% for predicting no change", "least_change_taken_as_resolved": "7%"}, "dielectric constant κ": {"bar": "missed, with an error in a change of 37% (45% among films), against a bar of 15% and 90% for predicting no change", "least_change_taken_as_resolved": "45%"}, "Tauc gap": {"bar": "missed, with an error in a change of 23%, against a bar of 9% and 39% for predicting no change", "least_change_taken_as_resolved": "26%"}, "mean bond length": {"bar": "missed, with an error in a change of 2.7% among films, against a bar of 2% and 22% for predicting no change", "least_change_taken_as_resolved": "4%"}, "mean coordination number": {"bar": "missed, with an error in a change of 13% (15% among films), against a bar of 10% and 69% for predicting no change", "least_change_taken_as_resolved": "17%"}}}, "density_g_per_cm3": {"mean": 3.854, "standard_error": 0.035, "cells": 6}, "youngs_modulus_gpa": {"mean": 98.214, "standard_error": 3.751, "cells": 6}, "refractive_index": {"mean": 1.709, "standard_error": 0.005, "cells": 4}, "static_dielectric_constant": {"mean": 9.251, "standard_error": 0.246, "cells": 4}, "tauc_gap_ev": {"mean": 4.605, "standard_error": 0.108, "cells": 4}, "mean_coordination": {"mean": 4.846, "standard_error": 0.037, "cells": 6}, "mean_bond_length_angstrom": {"mean": 1.945, "standard_error": 0.005, "cells": 6}, "formation_energy_ev_per_atom": {"mean": -2.637, "standard_error": 0.008, "cells": 6}, "reuss_lower_bound_on_youngs_modulus_gpa": 91.283, "neighbours": {"Al": {"O": {"number": 4.533, "median_distance_angstrom": 1.8}}, "Ge": {"O": {"number": 4.39, "median_distance_angstrom": 1.782}}, "O": {"Al": {"number": 1.474, "median_distance_angstrom": 1.8}, "Ge": {"number": 0.976, "median_distance_angstrom": 1.782}, "Sr": {"number": 0.531, "median_distance_angstrom": 2.646}}, "Sr": {"O": {"number": 7.84, "median_distance_angstrom": 2.646}}}, "spectrum": {"note": "Near and below the gap it includes the defect states that so fast a quench leaves.", "photon_energy_ev": [3.6, 4.1, 4.6, 5.1, 5.6, 6.1, 6.6, 7.1, 7.6], "epsilon_2": [0.0, 0.0, 0.013, 0.073, 0.225, 0.396, 0.664, 0.895, 1.045]}, "notes_on_the_results": {"remarks": ["HSE06's highest filled and lowest empty levels at Γ, which may be a defect's, lie 4.54, 4.64, 4.53, 4.37 eV apart in the cells. It puts the six levels on each side of the gap 1.27 eV further apart, on average, than r²SCAN does.", "Tauc's line is fitted to the cells' mean r²SCAN spectrum of independent electrons, raised by that much, where α is 30,000 to 200,000 cm⁻¹. α first reaches 10,000 cm⁻¹ at 5.10 eV and 100,000 cm⁻¹ at 6.50 eV.", "The cells' own indices are 1.697, 1.707, 1.723, 1.709, and those cells' mean density is 3.833 g/cm³."]}, "run_times": ["melt and quench on the learned potential PET-MAD-S 1.6 (with VASP's single points, to correct its pressure), 6 runs (97 to 100 atoms): 6,715 to 7,736 s each on 4 vCPUs (AMD EPYC).", "r²SCAN+rVV10 relaxation in VASP, 6 runs (97 to 100 atoms): 459 to 1,568 s each on 16 vCPUs (AMD EPYC, Intel Xeon).", "r²SCAN response to a field in VASP, 4 runs (97 to 100 atoms): 1,707 to 2,462 s each on 16 vCPUs (AMD EPYC).", "r²SCAN+rVV10 force constants in VASP, 4 runs (97 to 100 atoms): 909 to 1,695 s each on 16 vCPUs (AMD EPYC, Intel Xeon).", "r²SCAN+rVV10 elastic constants in VASP, 6 runs (97 to 100 atoms): 1,311 to 2,015 s each on 16 vCPUs (AMD EPYC, Intel Xeon).", "HSE06 levels in VASP, 4 runs (97 to 100 atoms): 178 to 300 s each on 16 vCPUs (AMD EPYC, Intel Xeon).", "r²SCAN optical spectrum in VASP, 4 runs (97 to 100 atoms): 587 to 2,259 s each on 16 vCPUs (AMD EPYC)."]}